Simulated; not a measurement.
{"formula": "CaTiN2", "space_group": "Pmmn", "property": "vacancy", "of": {"defect": "Ti vacancy", "charge": 0}, "method": {"name": "r²SCAN supercell, relaxed in a fixed cell", "program": "dft", "known_error": "In 25 pure metals the vacancy's energy was 0.3 eV from the measured one on average and up to 1.1 eV off, and five vacancies other than O's in compounds with a gap were 0.2 to 1.1 eV too low; no alloy or metallic compound was checked, and of magnetic compounds only two oxides, whose O vacancies were 0.3 and 0.9 eV too high."}, "notes": ["It is in a supercell of 64 atoms that repeats every 10.5 Å.", "In the compound the chemical potential of Ti is at most its element's, and wherever it is lower, the vacancy costs less by as much.", "Only the neutral defect was calculated, though in a crystal with a gap a charged one may cost less."], "values": {"formation_energy_with_its_atom_put_in_its_element_eV": 8.68, "the_same_with_no_atom_moved_eV": 11.75, "element_as": "ω-Ti (space group P6/mmm, lower in r²SCAN than its usual form)", "change_of_net_moment_muB": null}, "structure": {"origin_choice": 2, "cell": {"a": 3.633, "b": 3.905, "c": 7.53}, "sites": [["Ca", "2a", 0.25, 0.25, 0.1503], ["Ti", "2a", 0.25, 0.25, 0.5926], ["N", "2a", 0.25, 0.25, 0.8362], ["N", "2b", 0.25, 0.75, 0.5248]], "relaxed_in": "r²SCAN", "starting_structure": "a measured one from the Crystallography Open Database"}, "ground_state": {"method": "r²SCAN", "program": "dft", "energy_above_hull_meV_per_atom": 0, "magnetic_order": "none"}, "notes_on_the_results": {"notes": ["Relaxing moves the nearest atoms: 5 N by between 0.12 Å inwards and 0.39 Å outwards. That counts only the distance from the site, and the whole move is up to 1.96 Å. The distances that shorten by 0.4 Å or more, to under 3.6 Å, are 1 N–N from 3.27 to 1.22 Å, 2 Ca–N from 3.43 to 2.38 Å, 1 Ca–N from 3.05 to 2.55 Å, 1 Ca–N from 5.40 to 3.47 Å, 1 N–Ti from 4.07 to 3.30 Å and 1 N–N from 3.27 to 2.61 Å.", "It has no moment. A state with another net moment lies within 0.04 eV of this one, so its moment is unsure. The crystal's gap in r²SCAN is 1.09 eV, and the vacancy leaves 2.0 electrons in it, about 0.5 eV above the valence band.", "A learned potential (PET-OMat) gave DFT its first guess. It also pushed the atoms around this vacancy to look for other minima, and the lowest that it reached in that way led DFT to the form that counts. Such a search can miss a still lower one. Nine further starting structures for DFT had a new bond or two between the vacancy's anions, or one anion moved into the empty site. Those gave no clearly lower form. A single point with spin on the lowest form without it kept its moment, but lay higher, so that form was also relaxed with spin. As its net moment died, it was relaxed again with that held at first. That gave no clearly lower form. Also relaxed: the same site from a starting structure with spin on its neighbours, 0.04 eV higher (its largest move is N's 1.76 Å, its shortest new contact is N–N at 1.24 Å and its highest filled level lies about 0.7 eV above the valence band); the same site from a starting structure with bonded anions, 0.28 eV higher (its largest move is N's 1.27 Å and its shortest new contact is N–N at 1.26 Å); the same site from a starting structure with bonded anions, 0.46 eV higher (its largest move is N's 2.44 Å, its shortest new contact is N–N at 1.18 Å and its highest filled level lies about 0.7 eV above the valence band); the same site from a starting structure with an anion in the empty site, 0.55 eV higher; the same site from a starting structure with an anion in the empty site, 0.68 eV higher; the same site from the undistorted crystal, 2.06 eV higher; the same site from a starting structure with bonded anions, 3.29 eV higher; the same site from a starting structure with bonded anions, 4.28 eV higher; the same site from a starting structure with bonded anions, 4.67 eV higher.", "The remaining notes are on the crystal's structure and ground state.", "At its size, the gap in r²SCAN is typically 20 to 40% too narrow, by our tests, and can be under half the real one."]}, "run_times": {"this_property": ["The learned potential PET-OMat, relaxations of a supercell with a vacancy (63 atoms, 1 defect position): 55 s on 16 vCPUs (AMD EPYC).", "r²SCAN relaxation in a fixed cell, 17 runs (2×2×2 k-mesh): from 23 s (64 atoms, 6 steps) to 72 s (63 atoms, 21 steps) on 16 vCPUs (AMD EPYC), summing to 12 min.", "r²SCAN single point, 25 runs (63 atoms): from 14 s (16 k-points) to 53 s (2×2×2 k-mesh, spin-polarised) on 16 vCPUs (AMD EPYC), summing to 12 min.", "r²SCAN single point, 3 runs: from 6 s (8 atoms, 128 k-points) to 33 s (63 atoms, 2×2×2 k-mesh) on 4 vCPUs (AMD EPYC), summing to 45 s.", "r²SCAN relaxation in a fixed cell, 3 runs (63 atoms, 2×2×2 k-mesh, spin-polarised): from 2.2 min (2 steps) to 11 min (8 steps) on 4 vCPUs (Intel Xeon), summing to 18 min.", "r²SCAN single point, 6 runs (63 atoms, spin-polarised): from 75 s (2×2×2 k-mesh) to 3.4 min (16 k-points) on 4 vCPUs (Intel Xeon), summing to 12 min.", "Together these used 8.6 vCPU-hours.", "Its runs, timed or not, include those on the perfect crystal, but not any shared ones behind its element's energy."]}}